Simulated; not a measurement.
{"conductor": "NiAl (CsCl type)", "boundary": "Σ5 (310)[001] symmetric tilt boundary", "disorientation_deg": 36.9, "guest": "Ta in place of Ni", "series": ["The resistance that guests add to the Σ5 (310)[001] symmetric tilt boundary of NiAl (CsCl type)", "The resistance that Ta adds to conductors' grain boundaries"], "method": "Landauer transmission at zero bias between two semi-infinite perfect crystals, from plane-wave PAW DFT in our DFT code, in r²SCAN, PBEsol and LAK (the meta-GGA of Lebeda, Aschebrock and Kümmel), all on one structure. The junction's potential comes from a slab of 110 atoms, with about 15 Å or more of each crystal, k-points that span 38 Å or more, a Gaussian smearing of 0.1 eV and no search for lower electronic states. Each crystal's potential comes from a bulk run of its own. The plane waves fade out smoothly around 480 eV in r²SCAN, 360 eV in PBEsol and 570 eV in LAK. The conductance per area, G, is averaged over the electrons' energies at 300 K, with the atoms at rest, and is summed over 795 inequivalent k-points in r²SCAN, which the program refined. With G₁ and G₂ the perfect crystals' ballistic conductances, the specific resistance is 1/G − (1/G₁ + 1/G₂)/2, a formula that takes the arriving electrons' directions to be randomised. 1 fΩ m² is 10⁻¹⁵ Ω m². Those sizes and methods are of the cell with 3.86 guests per nm². The clean boundary has the same cutoffs, in its own repeat.", "structure_found_by": "The clean boundary is flat, ordered and at 0 K. 664 trials on interatomic potentials, ranked by the learned potential PET-MAD, proposed its forms, at the crystal's own composition. r²SCAN relaxed the best in a periodic bicrystal, whose boundaries are about 13 Å apart, and this is the lowest that ended soundly, or the simplest that ties with it. It was then set between two perfect crystals at r²SCAN's lattice, which were held at the offset of that bicrystal's grains, and r²SCAN relaxed the 19 Å between them again, in a slab with about 7 Å or more of each. At 1.29 guests per nm², a learned potential proposed the guest's sites, r²SCAN relaxed 4 of them, and the lowest sound one was taken. Each denser cell starts from that site in a smaller repeat, with no new search, so it needn't be the lowest form at its coverage, and whether it would form wasn't calculated. Every cell was relaxed as a bicrystal with guests at one of its two boundaries, whose grains could part and slide, and then between perfect crystals as the clean one was. The guests are an ordered array, and not a random one. The dilute guest had no moment over 0.1 μB, so no cell has spin.", "tests": "On 15 ordered grain boundaries in 11 conductors, 25 Å of each crystal in the slab changed the resistance by at most 0.5%. Relaxing a region about 10 Å thicker around each of those boundaries changed its resistance by at most 2%. As a second code, SIESTA with TBtrans repeated 200 of our smaller ordered boundaries in PBEsol, on the same structures and by the same formula. Of those, 95 had a guest, and 183 were drawn at random. It gave no result on 2 more. Our DFT code's whole resistance differed from SIESTA's by a median 1.3%, and by at most 20%. In seven null tests, in which the guest was the host's own atom in a shaken supercell, the resistance came within 1.5% of the clean boundary's, and our margin for a real change is twice that. Without the refined run, what the guests add in the main method moved by a median 0.2% of the clean boundary's resistance, and by at most 3%, in 51 cells of 19 cases. A null test at copper's coherent twin was then 3.6% off, so without that run the margin is 7% at a boundary that reflects under a tenth.", "lab_check": "We found no usable measurement of what a known amount of an impurity adds to a boundary's resistance. On elemental metals' clean boundaries this method missed its lab check, as in earlier studies, since real polycrystals resisted up to several times as much.", "the_dilute_site": {"about": "In r²SCAN, PBEsol and RPBE, on r²SCAN's structures, scaled to each method's lattice, at a fixed length and at 0 K. A negative energy favours the boundary over the guest's lowest such site in the bulk. That form was also relaxed in a larger cell, of 432 sites, and these energies count from there. In 20 tests, twice the area moved such an energy by about 0.04 eV on average (3 to 6% of the mean size), and by 0.2 eV at most. The lab check above isn't of these energies.", "sort": "in place of Ni", "distance_from_the_boundary's_plane_A": 0.0, "segregation_energy_eV": {"r²SCAN": -2.13, "PBEsol": -1.92, "RPBE": -1.73}}, "by_coverage": [{"guests_per_nm2": 1.29, "guests'_spacing_along_their_rows_and_between_those_A": [8.6, 9.0], "doubts": ["Some of these results are doubtful; see the notes after them."], "results": {"r²SCAN": {"specific_resistance_fOhm_m2": 0.976, "conductance_per_fOhm_m2": 0.5063, "perfect_crystal's_ballistic_conductance_per_fOhm_m2": 1.0, "percent_of_channels_reflected": 49.4, "program's_estimate_of_the_k_sum's_error_in_the_conductance_percent": 0.9}, "PBEsol": {"specific_resistance_fOhm_m2": 0.946, "conductance_per_fOhm_m2": 0.5154, "perfect_crystal's_ballistic_conductance_per_fOhm_m2": 1.01, "percent_of_channels_reflected": 48.8, "program's_estimate_of_the_k_sum's_error_in_the_conductance_percent": 0.9}, "LAK": {"specific_resistance_fOhm_m2": 1.01, "conductance_per_fOhm_m2": 0.4968, "perfect_crystal's_ballistic_conductance_per_fOhm_m2": 0.997, "percent_of_channels_reflected": 50.2, "program's_estimate_of_the_k_sum's_error_in_the_conductance_percent": 0.9}}, "clean_boundary's_specific_resistance_fOhm_m2": {"r²SCAN": 0.575, "PBEsol": 0.556, "LAK": 0.595}, "added_resistance_fOhm_m2": {"r²SCAN": 0.401, "PBEsol": 0.39, "LAK": 0.415}, "added_as_percent_of_the_clean": {"r²SCAN": 70, "PBEsol": 70, "LAK": 70}, "agreement": "All 3 methods with a value have it raise the resistance, by 70%.", "in_r²SCAN": {"guest's_neighbours_within_1.25_times_its_shortest_bonds_A": {"Ni": [2.64, 2.64, 2.92, 2.93, 3.22, 3.22], "Al": [2.66, 2.66, 2.66, 2.66, 2.86, 2.86, 2.86, 2.86]}, "widening_over_the_clean_boundary_A": 0.12, "grains'_slide_from_the_start_A": 0.0, "largest_change_in_a_distance_under_3.5_A_from_the_start_A": 0.03, "guest's_Bader_charge_e": "left out, as the program doubted its basins"}, "notes_on_the_results": {"doubts": ["In r²SCAN and PBEsol and LAK this cell or the clean one lacks the second, refined self-consistent run, so their difference is less sure."]}}, {"guests_per_nm2": 3.86, "guests'_spacing_along_their_rows_and_between_those_A": [2.9, 9.0], "doubts": ["Some of these results are doubtful; see the notes after them."], "results": {"r²SCAN": {"specific_resistance_fOhm_m2": 1.06, "conductance_per_fOhm_m2": 0.485, "perfect_crystal's_ballistic_conductance_per_fOhm_m2": 1.0, "percent_of_channels_reflected": 51.6, "program's_estimate_of_the_k_sum's_error_in_the_conductance_percent": 0.7}, "PBEsol": {"specific_resistance_fOhm_m2": 1.04, "conductance_per_fOhm_m2": 0.4919, "perfect_crystal's_ballistic_conductance_per_fOhm_m2": 1.01, "percent_of_channels_reflected": 51.1, "program's_estimate_of_the_k_sum's_error_in_the_conductance_percent": 0.7}, "LAK": {"specific_resistance_fOhm_m2": 1.1, "conductance_per_fOhm_m2": 0.4752, "perfect_crystal's_ballistic_conductance_per_fOhm_m2": 0.998, "percent_of_channels_reflected": 52.4, "program's_estimate_of_the_k_sum's_error_in_the_conductance_percent": 0.7}}, "clean_boundary's_specific_resistance_fOhm_m2": {"r²SCAN": 0.575, "PBEsol": 0.556, "LAK": 0.595}, "added_resistance_fOhm_m2": {"r²SCAN": 0.488, "PBEsol": 0.484, "LAK": 0.507}, "added_as_percent_of_the_clean": {"r²SCAN": 85, "PBEsol": 87, "LAK": 85}, "agreement": "All 3 methods with a value have it raise the resistance, by 85% to 87%.", "in_r²SCAN": {"guest's_neighbours_within_1.25_times_its_shortest_bonds_A": {"Ni": [2.68, 2.68, 3.31, 3.31], "Al": [2.77, 2.77, 2.77, 2.77, 2.87, 2.87, 2.87, 2.87], "Ta": [2.86, 2.86]}, "widening_over_the_clean_boundary_A": 0.3, "grains'_slide_from_the_start_A": 0.01, "largest_change_in_a_distance_under_3.5_A_from_the_start_A": 0.24, "guest's_Bader_charge_e": "left out, as the program doubted its basins"}, "notes_on_the_results": {"doubts": ["In r²SCAN and PBEsol and LAK this cell or the clean one lacks the second, refined self-consistent run, so their difference is less sure."]}}], "the_boundary": {"about": "In r²SCAN, for the clean boundary in the periodic bicrystal. A bond joins unlike atoms within 3.1 Å. An atom is disturbed if its neighbours lie, as a root mean square, over a tenth of the shortest bond from their places in either grain.", "lattice_constants_A": [2.864, 2.864, 2.864], "energy_J_m2": 1.22, "excess_volume_A3_per_A2": 0.39, "repeat's_area_A2": 25.9, "the_boundary's_plane_is": "a mirror", "disturbed_atoms_per_nm2": 38.6, "net_bonds_missing_per_nm2": 15.4, "shortest_distances_A": {"bicrystal": {"Al–Al": 2.55, "Al–Ni": 2.41, "Ni–Ni": 2.36}, "bulk": {"Al–Al": 2.86, "Al–Ni": 2.48, "Ni–Ni": 2.86}}}, "structure_at_3.86_guests_per_nm2": {"guest's_place_among_the_atoms_between_counted_from_0": 20, "repeat_in_the_plane_A": [[2.8638, 0.0, 0.0], [0.0, 9.056, 0.0]], "lower_crystal": {"fills_the_heights_below_A": 3.365, "vectors_A": [[2.8638, 0.0, 0.0], [0.0, 9.056, 0.0], [0.0, -2.7168, 0.9056]], "atoms_A": [["Ni", 0.001, -0.006, 6.534], ["Al", 1.433, -0.912, 8.345]]}, "atoms_between_A": [["Al", 1.433, 3.619, 3.813], ["Ni", 0.001, 8.136, 3.82], ["Al", 1.433, 0.899, 4.716], ["Ni", 0.001, 5.421, 4.725], ["Al", 1.433, 7.227, 5.647], ["Ni", 0.001, 2.719, 5.608], ["Ni", 0.001, -0.001, 6.516], ["Al", 1.433, 4.521, 6.55], ["Al", 1.433, 1.826, 7.415], ["Ni", 0.001, 6.315, 7.485], ["Al", 1.433, 8.156, 8.328], ["Ni", 0.001, 3.618, 8.383], ["Ni", 0.001, 0.965, 9.207], ["Al", 1.433, 5.394, 9.307], ["Ni", 0.001, 7.237, 10.149], ["Al", 1.433, 2.725, 10.211], ["Al", 1.433, 0.034, 10.942], ["Ni", 0.001, 4.445, 11.22], ["Al", 1.433, 6.354, 11.908], ["Ni", 0.001, 1.787, 11.995], ["Ta", 0.001, 8.465, 13.224], ["Al", 1.433, 3.588, 13.225], ["Ni", 0.0, 1.786, 14.453], ["Al", 1.432, 6.353, 14.54], ["Ni", 0.0, 4.445, 15.229], ["Al", 1.432, 0.034, 15.507], ["Al", 1.432, 2.725, 16.237], ["Ni", 0.0, 7.237, 16.299], ["Al", 1.432, 5.394, 17.141], ["Ni", 0.0, 0.965, 17.241], ["Ni", 0.0, 3.618, 18.065], ["Al", 1.432, 8.156, 18.12], ["Ni", 0.0, 6.315, 18.963], ["Al", 1.432, 1.826, 19.033], ["Al", 1.432, 4.521, 19.898], ["Ni", 0.0, 0.0, 19.933], ["Al", 1.432, 7.227, 20.802], ["Ni", 0.0, 2.719, 20.84], ["Al", 1.432, 0.899, 21.732], ["Ni", 0.0, 5.421, 21.723], ["Al", 1.432, 3.619, 22.635], ["Ni", 0.0, 8.136, 22.628]], "upper_crystal": {"fills_the_heights_above_A": 23.084, "vectors_A": [[-2.8638, 0.0, 0.0], [0.0, -9.056, 0.0], [0.0, 2.7168, 0.9056]], "atoms_A": [["Ni", 2.864, 3.617, 18.103], ["Al", 1.432, 4.522, 19.914]]}}, "run_times": ["r²SCAN relaxation between two leads, in our DFT code (74 atoms): 13 s on one H200.", "r²SCAN relaxation of a bicrystal and its third vector, in our DFT code (168 atoms): 159 s on 32 vCPUs (AMD EPYC).", "r²SCAN relaxation of a bicrystal and its third vector, in our DFT code (168 atoms): 9 s on one H200.", "r²SCAN relaxation between two leads, in our DFT code (210 atoms): 512 s on 32 vCPUs (AMD EPYC 9755).", "r²SCAN transmission in our DFT code (318 atoms): 348 s on one H100.", "PBEsol transmission in our DFT code (318 atoms): 297 s on one H100.", "LAK transmission in our DFT code (318 atoms): 443 s on one H100.", "r²SCAN transmission in our DFT code, 2 runs (110 atoms): 701 to 1,452 s each on 32 vCPUs (AMD EPYC 9755, Intel Xeon).", "PBEsol transmission in our DFT code, 2 runs (110 atoms): 634 to 1,331 s each on 32 vCPUs (AMD EPYC 9755, Intel Xeon).", "LAK transmission in our DFT code, 2 runs (110 atoms): 536 to 1,280 s each on 32 vCPUs (AMD EPYC, AMD EPYC 9755).", "r²SCAN relaxation of a bicrystal and its third vector, in our DFT code, 2 runs (56 atoms): 21 to 95 s each on 16 vCPUs (AMD EPYC, Intel Xeon 6975P-C).", "r²SCAN relaxation between two leads, in our DFT code (74 atoms): 12 s on one H100."]}